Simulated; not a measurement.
{"formula": "Cs2CuMnI6", "space_group": "I4/mmm", "property": "orbital make-up of the electronic states", "method": {"name": "r²SCAN+U+rVV10 (U = 1.7 eV on Mn), with Löwdin's projections of the states", "program": "our DFT code", "known_error": "In our tests on eleven compounds of Cr to Ni, VASP's U, which acts on other orbitals than our DFT code's, gave the d states 1 to 9 points more of the valence edge, in one made the lowest empty state another band's, and moved the d states' centre up by up to 0.4 eV and the anion's p down by up to 0.6 in the five where those were compared, while another choice of orbitals often changes a share by 10 to 60% of itself."}, "notes": ["Our DFT code projects the states on free atoms' orbitals, made orthogonal by Löwdin's method, and our own script averages over energy, so counts and shares are approximate.", "A shell's centre is the mean energy of the middle 80% of its filled states, over all its element's atoms, and its marks are the means around their 10% and 90% points. Its count includes its share of the bonds, so a formally empty shell has one too.", "Energies are from the valence-band top, and states are counted down to −12 eV, or −17 for Cs 5p and I 5p. A shell may have gaps between its marks, so its centre is a mean and needn't be a level. Weight in a distant band can pull a mark far out, and the centre too.", "The U lowers the filled states of the shell that it acts on and raises the empty ones, so these figures depend on its size.", "The shares of the highest filled and the lowest empty state are means over any states that are degenerate with them. Those within 0.3 eV can differ, since a flatter band nearby can outweigh that state.", "The rest of the states lies in shells that aren't named, such as most elements' outer s, or in no orbital, as between the atoms. Most metals' empty p shells aren't projected on, so their neighbours' counts and shares take in part of that weight.", "The empty d shell of Cs isn't projected on, so the other atoms' shares take in part of that weight.", "These states are calculated without spin–orbit coupling, which would split Cs 5p and I 5p, and could mix or swap the make-up of the band edges.", "The remaining notes are on the crystal's structure and ground state.", "r²SCAN binds monovalent Cu in halides too weakly against divalent Cu and the metal, by 0.3 to 0.5 eV for each Cu atom in our tests against measurement. So it makes the real CuCl, CuBr and CuI unstable, and halides with less Cu too stable.", "The ground state's two gaps alone don't show whether spin–orbit coupling has inverted the bands.", "In our tests on five chlorides and bromides, the gap in r²SCAN with a U was up to 1.5 eV too narrow.", "With spin–orbit coupling a gap in r²SCAN+U+rVV10 is usually too narrow, unless the bands are inverted, so it needn't be nearer the real one than the gap without.", "r²SCAN+U+rVV10 can choose the wrong magnetic order, or give one to a crystal that really has none."], "caution": "The crystal's structure or ground state is in some doubt; see the notes after the results.", "structure": {"cell": {"a": 7.974, "c": 11.856}, "sites": [["Cs", "4d", 0, 0.5, 0.25], ["Cu", "2a", 0, 0, 0], ["Mn", "2b", 0, 0, 0.5], ["I", "4e", 0, 0, 0.2699], ["I", "8h", 0.2368, 0.2368, 0]], "relaxed_in": "r²SCAN+U+rVV10 (U = 1.7 eV on Mn)", "starting_structure": "a calculated one from the Alexandria database"}, "values": {"filled_shells": {"Cs 5p": {"electrons_per_atom": 6.0, "centre_eV": -7.63, "lower_mark_eV": -7.7, "upper_mark_eV": -7.6}, "Cu 3d": {"electrons_per_atom": 9.7, "centre_eV": -2.17, "lower_mark_eV": -3.3, "upper_mark_eV": -1.1}, "Mn 3d": {"electrons_per_atom": 5.3, "centre_eV": -4.27, "lower_mark_eV": -4.7, "upper_mark_eV": -2.2}, "I 5p": {"electrons_per_atom": 5.5, "centre_eV": -1.76, "lower_mark_eV": -3.8, "upper_mark_eV": -0.5}}, "shares_within_0.3_eV_of_the_valence_band_top_percent": {"I 5p": 89, "Cu 3d": 6, "Mn 3d": 2, "the rest": 3}, "shares_within_0.3_eV_of_the_conduction_band_bottom_percent": {"I 5p": 66, "Cu 3d": 26, "Mn 3d": 4, "the rest": 4}, "shares_of_the_highest_filled_state_percent": {"I 5p": 100}, "shares_of_the_lowest_empty_state_percent": {"I 5p": 66, "Cu 3d": 30, "the rest": 4}, "other_spins_edge_below_the_valence_band_top_eV": 0.03, "other_spins_edge_above_the_conduction_band_bottom_eV": 1.71, "top_and_bottom_have_opposite_spins": false}, "ground_state": {"method": "r²SCAN+U+rVV10", "program": "our DFT code", "energy_above_hull_meV_per_atom": 44, "magnetic_order": "ferrimagnetic"}, "notes_on_the_results": {"notes": ["The highest energy at which Cs 5p holds most of the states is −7.53 eV, and the next band begins 2.15 eV above that.", "The remaining notes are on the crystal's structure and ground state.", "The crystal's relaxation moved far from the starting structure.", "The electrons with a U may settle in several states, and this is the lowest that a search found in this cell."]}, "run_times": {"this_property": ["Our DFT code, r²SCAN+U+rVV10 single point with density of states (20 atoms, 48 k-points, 245-point k-mesh for the density of states, spin-polarised): 5.5 min on 16 vCPUs (Intel Xeon)."]}}